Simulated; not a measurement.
{"formula": "La4ScMg", "space_group": "P4/mmm", "property": "relaxed structure and formation energy", "method": {"name": "r²SCAN", "program": "dft", "known_error": "On alloys and other crystals with few anions or none in our tests, it missed measured formation enthalpies by 0.05 eV per atom and volumes by 1.5% on average. Its competing phases and elements may have used any of our builds. Put on one zero, their energies agreed within 0.13 meV per atom in nine of ten, but about one magnetic run in fifty ended in another state."}, "notes": ["DFT took every step of the relaxation. No distortion of lower symmetry was looked for, except any that an order of spins or orbitals brings, so the crystal may be unstable against one.", "The hull is built from a list of measured and predicted phases of these elements, in the same method. Most of those were relaxed by a learned potential and then loosely by DFT, which in a few left the potential's cell as it was.", "In our tests the cohesive energies of 22 transition metals missed by 0.4 eV per atom on average, and a compound carries its elements' errors in proportion.", "The states at the Fermi level are averaged over about 0.1 eV.", "A label such as La1 counts that element's sites, in the structure's order.", "The formation energy is relative to double hcp La, hcp Sc (ferromagnetic in r²SCAN, unlike the real metal; the moments lower that metal by about 40 meV per Sc atom) and hcp Mg.", "Our list of phases has no other structure of this formula, so none was compared.", "r²SCAN can give a metal moments that are too large, or that the real one lacks, and can choose the wrong order."], "caution": "Some of these results are doubtful; see the notes after them.", "structure": {"cell": {"a": 3.737, "c": 14.409}, "sites": [["La", "2g", 0, 0, 0.3438], ["La", "2h", 0.5, 0.5, 0.1644], ["Sc", "1a", 0, 0, 0], ["Mg", "1d", 0.5, 0.5, 0.5]], "relaxed_in": "r²SCAN", "before_relaxation": {"source": "a calculated one from the Alexandria database", "space_group": "P4/mmm", "cell": {"a": 3.718, "c": 14.205}, "sites": [["La", "2g", 0, 0, 0.3398], ["La", "2h", 0.5, 0.5, 0.1598], ["Sc", "1a", 0, 0, 0], ["Mg", "1d", 0.5, 0.5, 0.5]]}}, "values": {"formation_energy_eV_per_atom": -0.002, "energy_above_hull_meV_per_atom": 52, "cohesive_energy_eV_per_atom": 3.58, "band_gap_eV": 0.0, "states_at_fermi_level_per_eV_per_atom": 0.92, "unenhanced_sommerfeld_coefficient_mJ_per_K2_per_mol_of_atoms": 2.17, "density_g_per_cm3": 5.16, "volume_Å3_per_atom": 33.55, "magnetic_order": "ferromagnetic", "kind_of_order_is_decided_in_this_method": true, "net_moment_μB_per_formula_unit": 0.26, "dimensions_of_bonding": 3, "is_polar": false, "nearest_neighbours_Å": {"La–Mg": 3.47, "La–Sc": 3.55}, "neighbours": {"La1": "4 Mg at 3.47 Å and 8 La (4 at 3.70 and 4 at 3.74 Å) [cuboctahedron]", "La2": "4 Sc at 3.55 Å and 8 La (4 at 3.70 and 4 at 3.74 Å) [cuboctahedron]", "Sc": "8 La at 3.55 Å and 4 Sc at 3.74 Å [cuboctahedron]", "Mg": "8 La at 3.47 Å"}, "shortest_distances_of_other_pairs_Å": {"Mg–Mg": 3.74}, "lowest_mixture_of_other_formulas": [{"formula": "La4Mg", "space_group": "I4/mmm", "share_of_atoms": 0.833, "formation_energy_eV_per_atom": -0.065, "structure_is_from": "the Materials Project"}, {"formula": "Sc", "share_of_atoms": 0.167}], "energy_above_that_mixture_meV_per_atom": 52}, "notes_on_the_results": {"notes": ["Started from a learned potential's guess instead, DFT relaxes the crystal into another form, which isn't clearly lower."]}, "run_times": {"relaxation_and_ground_state": ["The learned potential PET-MAD, first guess at the structure, which DFT may not use (6 atoms): 18 s on 4 vCPUs (AMD EPYC).", "r²SCAN single point, 26 runs: from 9 s (6 atoms, 243 k-points, light settings) to 57 s (6 atoms, 676 k-points, spin-polarised) on 4 vCPUs (AMD EPYC), summing to 10 min.", "r²SCAN single point, 9 runs (spin-polarised): from 18 s (12 atoms, 128 k-points, light settings) to 1.9 min (24 atoms, 169 k-points) on 16 vCPUs, summing to 5.0 min.", "r²SCAN relaxation, 4 runs (spin-polarised): from 10 s (6 atoms, 243 k-points, 2 steps) to 47 s (12 atoms, 242 k-points, 4 steps) on 16 vCPUs (AMD EPYC), summing to 96 s.", "r²SCAN relaxation (6 atoms, 72 k-points, spin-polarised, 5 steps): 28 s on 4 vCPUs (AMD EPYC).", "r²SCAN single point with band energies (6 atoms, 676 k-points, bands at 123 k-points, spin-polarised): 25 s on 16 vCPUs (AMD EPYC).", "Together these used 2.6 vCPU-hours."]}}